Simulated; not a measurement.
{"formula": "Co5Cr3O16", "space_group": "Cm", "property": "orbital make-up of the electronic states", "method": {"name": "r²SCAN+U (U = 2.3 eV on Co and 1 eV on Cr), with Löwdin's projections of the states", "program": "our DFT code", "known_error": "In our tests on eleven compounds of Cr to Ni, VASP's U, which acts on other orbitals than our DFT code's, gave the d states 1 to 9 points more of the valence edge, in one made the lowest empty state another band's, and moved the d states' centre up by up to 0.4 eV and the anion's p down by up to 0.6 in the five where those were compared, while another choice of orbitals often changes a share by 10 to 60% of itself."}, "notes": ["Our DFT code projects the states on free atoms' orbitals, made orthogonal by Löwdin's method, and our own script averages over energy, so counts and shares are approximate.", "A shell's centre is the mean energy of the middle 80% of its filled states, over all its element's atoms, and its marks are the means around their 10% and 90% points. Its count includes its share of the bonds, so a formally empty shell has one too.", "What a shell has below the lowest energy that is counted, as in the 2s bands of N, O and F, is left out, so its count can be short.", "Energies are from the Fermi level, and states are counted down to −12 eV. A shell may have gaps between its marks, so its centre is a mean and needn't be a level. Weight in a distant band can pull a mark far out, and the centre too.", "The U lowers the filled states of the shell that it acts on and raises the empty ones, so these figures depend on its size.", "Densities of states are of both spins, and are converged to about 5%, except beside narrow peaks and in dips. Those at the Fermi level are averaged over about 0.1 eV, so beside a steep edge they take in its tail.", "The rest of the states lies in shells that aren't named, such as most elements' outer s, or in no orbital, as between the atoms. Most metals' empty p shells aren't projected on, so their neighbours' counts and shares take in part of that weight.", "The remaining notes are on the crystal's structure and ground state.", "r²SCAN+U can choose the wrong magnetic order, or give one to a crystal that really has none."], "caution": "The crystal's structure or ground state is in some doubt; see the notes after the results.", "structure": {"cell": {"a": 9.675, "b": 5.641, "c": 8.549, "beta": 90.34}, "sites": [["Co", "2a", 0, 0, 0], ["Co", "2a", 0.1613, 0, 0.271], ["Co", "2a", 0.4938, 0, 0.7688], ["Co", "4b", 0.4148, 0.2478, 0.4948], ["Cr", "2a", 0.6669, 0, 0.4946], ["Cr", "4b", 0.2494, 0.2525, 0.9918], ["O", "2a", 0.161, 0, 0.8832], ["O", "2a", 0.3028, 0, 0.1273], ["O", "2a", 0.3514, 0, 0.6196], ["O", "2a", 0.4985, 0, 0.3843], ["O", "2a", 0.655, 0, 0.8953], ["O", "2a", 0.8325, 0, 0.1088], ["O", "2a", 0.8305, 0, 0.6049], ["O", "2a", 0.9948, 0, 0.3931], ["O", "4b", 0.0676, 0.2859, 0.6268], ["O", "4b", 0.0897, 0.2188, 0.1293], ["O", "4b", 0.2441, 0.2476, 0.3926], ["O", "4b", 0.4088, 0.2453, 0.8889]], "relaxed_in": "r²SCAN+U (U = 2.3 eV on Co and 1 eV on Cr)", "starting_structure": "a calculated one from the Materials Project"}, "values": {"filled_shells": {"Co 3d": {"electrons_per_atom": 7.0, "centre_eV": -3.17, "lower_mark_eV": -6.0, "upper_mark_eV": -0.8}, "Cr 3d": {"electrons_per_atom": 3.9, "centre_eV": -3.48, "lower_mark_eV": -6.2, "upper_mark_eV": -0.6}, "O 2p": {"electrons_per_atom": 4.8, "centre_eV": -3.53, "lower_mark_eV": -6.0, "upper_mark_eV": -1.0}}, "states_at_the_fermi_level_per_eV_per_atom": 0.14, "mean_states_per_eV_per_atom_in_ranges_from_the_fermi_level": {"−1.5 to 0 eV": 0.73, "−0.3 to 0 eV": 0.29, "0 to 0.3 eV": 0.13, "0 to 1.5 eV": 0.22}, "shares_at_the_fermi_level_percent": {"O 2p": 52, "Cr 3d": 31, "Co 3d": 14, "the rest": 3}, "states_at_the_fermi_level_per_eV_per_atom_of_its_element": {"Co 3d": 0.098, "Cr 3d": 0.35, "O 2p": 0.11}}, "ground_state": {"method": "r²SCAN+U", "program": "our DFT code", "energy_above_hull_meV_per_atom": 218, "magnetic_order": "ferrimagnetic", "kind_of_order_is_decided_in_this_method": false}, "notes_on_the_results": {"notes": ["Within 1.5 eV of the Fermi level the density of states, per eV and atom and averaged over about 0.1 eV, is highest (1.03) at −0.75 eV. Within 1.5 eV of the Fermi level it is lowest (0.11) at +0.55 eV.", "The remaining notes are on the crystal's structure and ground state.", "The magnetic order is undecided, since the runs disagree on how the lowest states rank.", "The electrons with a U may settle in several states, and this is the lowest that a search found in this cell.", "The crystal comes out as a metal with its U, which suits insulators: a U favours moments, and an order of charges or orbitals that would open a gap can be missed."]}, "run_times": {"this_property": ["Our DFT code, r²SCAN+U single point with density of states (24 atoms, 196 k-points, 1,568-point k-mesh for the density of states, spin-polarised): 7.6 min on 16 vCPUs (AMD EPYC)."]}}